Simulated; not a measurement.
{"formula": "FeCoRh", "space_group": "I4mm", "property": "relaxed structure and formation energy", "method": {"name": "r²SCAN", "program": "dft", "known_error": "On magnetic metals in our tests, it missed measured formation enthalpies by 0.08 eV per atom and volumes by 2% on average. Its competing phases and elements may have used any of our builds. Put on one zero, their energies agreed within 0.13 meV per atom in nine of ten, but about one magnetic run in fifty ended in another state."}, "notes": ["A learned potential took the relaxation's first steps, and DFT finished it. No distortion of lower symmetry was looked for, except any that an order of spins or orbitals brings, so the crystal may be unstable against one.", "The hull is built from a list of measured and predicted phases of these elements, in the same method. Most of those were relaxed by a learned potential and then loosely by DFT, which in a few left the potential's cell as it was.", "In our tests the cohesive energies of 22 transition metals missed by 0.4 eV per atom on average, and a compound carries its elements' errors in proportion.", "The states at the Fermi level are averaged over about 0.1 eV.", "The formation energy is relative to ferromagnetic bcc Fe, ferromagnetic fcc Co (lower in r²SCAN than its usual form) and fcc Rh.", "Our list of phases has no other structure of this formula, so none was compared.", "r²SCAN puts the magnetic metals Cr, Fe and Co too low in energy beside many of their compounds, so one that has been made can seem unstable, most of all where that element is among its competing phases. In our tests, the formation energies of CoSb, Co₂P, Zr₂Co, HfCo₂, FeGe, FeSi and Cr₃Si lay about 0.1 to 0.2 eV per atom above measured ones, but those of Pt's alloys with Cr or Fe (CrPt₃, FePt, FePt₃ and Fe₃Pt) lay about as far below.", "The calculation leaves out spin–orbit coupling, which is strong on Rh, and can change or remove the moments, and with them the order and any gap.", "r²SCAN can give a metal moments that are too large, or that the real one lacks, and can choose the wrong order."], "structure": {"cell": {"a": 2.9, "c": 8.923}, "sites": [["Fe", "2a", 0, 0, 0], ["Co", "2a", 0, 0, 0.3504], ["Rh", "2a", 0, 0, 0.6721]], "relaxed_in": "r²SCAN", "before_relaxation": {"source": "a calculated one from the Alexandria database", "space_group": "I4mm", "cell": {"a": 2.918, "c": 8.957}, "sites": [["Fe", "2a", 0, 0, 0], ["Co", "2a", 0, 0, 0.355], ["Rh", "2a", 0, 0, 0.6729]]}}, "values": {"formation_energy_eV_per_atom": -0.153, "energy_above_hull_meV_per_atom": 8, "cohesive_energy_eV_per_atom": 5.1, "band_gap_eV": 0.0, "states_at_fermi_level_per_eV_per_atom": 0.52, "unenhanced_sommerfeld_coefficient_mJ_per_K2_per_mol_of_atoms": 1.22, "density_g_per_cm3": 9.64, "volume_Å3_per_atom": 12.5, "magnetic_order": "ferromagnetic", "kind_of_order_is_decided_in_this_method": true, "net_moment_μB_per_formula_unit": 5.95, "dimensions_of_bonding": 3, "is_polar": true, "nearest_neighbours_Å": {"Fe–Co": 2.45, "Fe–Rh": 2.56}, "neighbours": {"Fe": "4 Co at 2.45 Å, 5 Rh (4 at 2.56 and 1 at 2.93 Å) and 4 Fe at 2.90 Å", "Co": "4 Fe at 2.45 Å, 5 Rh (4 at 2.60 and 1 at 2.87 Å) and 4 Co at 2.90 Å", "Rh": "5 Fe (4 at 2.56 and 1 at 2.93 Å), 5 Co (4 at 2.60 and 1 at 2.87 Å) and 4 Rh at 2.90 Å"}, "lowest_mixture_of_other_formulas": [{"formula": "FeRh", "space_group": "Pm-3m", "share_of_atoms": 0.359, "formation_energy_eV_per_atom": -0.235, "structure_is_from": "the Materials Project"}, {"formula": "Co7Rh6", "space_group": "R-3m", "share_of_atoms": 0.333, "formation_energy_eV_per_atom": -0.029, "structure_is_from": "our own calculations"}, {"formula": "FeCo", "space_group": "Pm-3m", "share_of_atoms": 0.308, "formation_energy_eV_per_atom": -0.219, "structure_is_from": "the Materials Project"}], "energy_above_that_mixture_meV_per_atom": 8}, "run_times": {"relaxation_and_ground_state": ["The learned potential PET-OMat, first guess at the structure, which DFT may not use (3 atoms): 9 s on 4 vCPUs (Intel Xeon).", "r²SCAN single point, 14 runs: from 6 s (3 atoms, 1,200 k-points, light settings) to 34 s (6 atoms, 588 k-points, spin-polarised, light settings) on 4 vCPUs, summing to 3.8 min.", "r²SCAN single point, 2 runs (12 atoms, spin-polarised, light settings): 10 s (300 k-points) and 10 s (432 k-points) on 16 vCPUs (AMD EPYC).", "r²SCAN relaxation, 4 runs (spin-polarised): from 13 s (3 atoms, 972 k-points, 2 steps) to 22 s (3 atoms, 972 k-points, 9 steps) on 4 vCPUs, summing to 72 s.", "r²SCAN relaxation, 2 runs (spin-polarised): 11 s (6 atoms, 1,152 k-points, 4 steps) and 20 s (3 atoms, 6,561 k-points, 5 steps) on 16 vCPUs (AMD EPYC).", "r²SCAN single point with band energies (3 atoms, 6,561 k-points, bands at 544 k-points, spin-polarised): 19 s on 16 vCPUs (AMD EPYC).", "Together these used 39 vCPU-minutes."]}}